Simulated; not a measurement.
{"film": "amorphous Ga–Zn oxide (Ga:Zn = 1:2)", "defect": "an oxygen vacancy", "method": "Plane-wave PAW DFT in VASP 6.6.1, with the potentials In_d, Ga_d_GW, Zn, O and H, at 450 eV, in a periodic amorphous cell of about 72 metal atoms, made self-consistent at the one k-point (¼, ¼, ¼). Each run begins with a rough one in PBEsol, which in a charged cell gives a BRMIX warning, as it starts from neutral atoms. Every run is a single point at a structure that r²SCAN relaxed in our DFT code, in a cell that a learned potential had quenched. A defect's structure is a minimum from a search about one site. It needn't be the lowest there, nor its charge the stable one. The cell has one defect for about 100 O, and a uniform background cancels any charge. Its O are matched to the perfect film's by the least movement, which also names any vacant site, and a distance from the defect is from the nearest of that site and its H. The O K edge is the absorption of X-rays by one O's 1s electron, in the dipole approximation, as the mean of three polarisations. The cell is made self-consistent, without spin, with a whole 1s electron or half of one taken from that O and from the cell, in the meta-GGA r²SCAN or LAK. With that density held, the empty levels are found at four special k-points. A line's energy is its level, plus the cost in total energy of the whole hole in the same functional, plus one constant for each method, which puts crystalline ZnO's highest peak at 537.6 eV, the median of seven published spectra, which span 1.1 eV. Lines are Gaussians, 1 eV wide at half height, and there are no vibrations or excitations of a second electron. Everything is for 528 to 548 eV. The edge is where the cross-section first reaches 0.25 Mb, the mean energy is weighted by it, and a peak is a maximum that stands out by 3% of the highest. An initial-state shift is the depth of r²SCAN's 1s level with no hole, less the mean in the perfect cell. For that, the levels of the half of the atoms that lie furthest from the defect are aligned with the perfect cell's. The O is the hydroxyl's, or at a vacancy the one within 4 Å whose level the vacancy changes most, up or down. It's compared with the O at the same site of the perfect film. A film's spectrum would be the mean over all its O. In, Ga and Zn count as bonded to O within 2.65, 2.35 and 2.5 Å, and to H within 2.45, 2.2 and 2.25, and H to O within 1.3.", "film's_making": "The film is modelled by 7 cubic, periodic and stoichiometric cells of 156 atoms, with no surface and no hydrogen of their own. A learned potential cooled each from a melt, at 30 K/ps from 1,900 to 700 K, at no pressure. Most compositions were cooled more slowly, but those like this one then tend to crystallise. 1 more of this film's cells was dropped for beginning to crystallise. r²SCAN relaxed the cells to zero pressure, though a cube keeps a shear stress of about 1 GPa, and aged them: it put a vacancy (neutral, and +2) or a proton at each O, or a hydride beside each metal atom, relaxed, undid that and relaxed again, and kept any form that was over 0.04 eV lower with no O–O or metal–metal bond. A wider search can still find lower ones. A sputtered or ALD film isn't made so, and its structure may differ.", "known_errors": "At three sites in r²SCAN with a whole hole, a 3×3×3 mesh in place of the four k-points changed the cross-section by 1% on average, and moved the edge and peaks by at most 0.1 eV, though a faint peak can come or go. No larger cell was tried, and no second code has repeated a spectrum.", "lab_check": "Six measured peaks of crystalline β-Ga₂O₃, In₂O₃ and Mg(OH)₂ were compared with our nearest ones. On the scale that we had fixed beforehand, from the highest peaks of ZnO and MgO, r²SCAN's with a whole hole were 1.0 eV off on average, or 30% of the peaks' spacing, which misses our bar of 15%. That matched different peaks of MgO, so after seeing the spectra we set the scale here on ZnO alone. On it the miss is 0.5 eV (15%) with a whole hole in either functional, which is no fresh test. Half a hole does as well on the oxides, but gives no separate first peak in the hydroxide. The heights weren't checked, and we found no measured spectrum of a film like these or of a defect.", "series": "O K edges: oxygen vacancies in amorphous Ga–Zn oxide (Ga:Zn = 1:2)", "cell": {"name": "cell 7, site 137", "atoms_with_no_defect": "Ga24 Zn48 O84", "side_Å": 12.62, "film's_density_g/cm³": 5.14}, "charge": "0", "metals_about_the_vacant_site_in_the_perfect_film": "Zn4", "atoms_within_4_Å_of_the_defect_or_described_below,_by_their_numbers_in_this_cell,_xyz_in_Å": "the vacant site: 0.00 0.00 0.00; Zn 30: 0.76 0.70 1.33; Zn 33: -1.78 0.33 -0.07; Zn 49: -0.63 -1.50 1.11; O 148: -0.66 2.01 0.93; O 97: 2.47 0.27 0.44; O 152: 1.29 -1.54 -2.12; O 101: 0.28 -0.64 2.85; Zn 67: 2.71 -0.18 -1.39; O 124: -0.67 -3.09 -0.39; O 142: -2.78 -0.94 -1.39; Zn 66: -1.06 3.00 -0.74; Ga 22: 1.06 -3.07 -1.09; O 77: -2.54 1.84 -1.40; O 72: -3.50 -0.56 1.30; Zn 45: -2.09 -2.68 -1.66; O 151: 2.15 1.72 2.60; Zn 28: -0.26 -1.43 -3.53; O 85: 1.85 -3.32 0.54; O 73: 2.81 1.61 -2.16; Ga 10: 3.29 1.80 1.05; O 129: 0.04 3.13 -2.38; O 119: -1.52 -2.80 2.36", "about_this_form": ["In r²SCAN this form's highest filled level lies 0.3 to 0.7 eV under the conduction edge. "], "O": "atom 148", "is": "the most changed O within 4 Å", "neighbours_(and_how_many_O_each_metal_has)": "Zn at 1.97 Å (4 O), Zn at 1.97 Å (4 O), Zn at 1.98 Å (4 O), Zn at 2.25 Å (4 O)", "from_the_defect_Å": 2.31, "in_the_perfect_film": "Zn at 1.90 Å (4 O), Zn at 1.92 Å (4 O), Zn at 1.93 Å (4 O)", "moved_from_there_Å": 0.88, "initial-state_shift_in_r²SCAN_eV": -0.24, "of_which_the_change_from_the_perfect_film_eV": 0.54, "absorption_in_the_perfect_film": {"cross-section_in_Mb_at_every_0.5_eV_from_528_eV": {"r²SCAN, whole hole": "0.00 0.00 0.00 0.00 0.01 0.04 0.12 0.27 0.51 0.73 0.81 0.74 0.73 0.76 0.72 0.71 0.76 0.86 0.84 0.70 0.63 0.56 0.48 0.46 0.50 0.56 0.62 0.64 0.55 0.46 0.42 0.41 0.39 0.36 0.34 0.31 0.30 0.29 0.29 0.33 0.34", "r²SCAN, half a hole": "0.00 0.00 0.00 0.01 0.04 0.10 0.18 0.32 0.51 0.66 0.70 0.70 0.77 0.80 0.79 0.78 0.88 1.02 0.99 0.90 0.80 0.65 0.55 0.56 0.62 0.73 0.83 0.81 0.67 0.57 0.53 0.51 0.48 0.44 0.40 0.37 0.34 0.33 0.36 0.38 0.36", "LAK, whole hole": "0.00 0.00 0.00 0.00 0.01 0.05 0.15 0.31 0.55 0.73 0.79 0.72 0.73 0.72 0.67 0.68 0.75 0.87 0.82 0.67 0.61 0.54 0.46 0.45 0.49 0.54 0.60 0.61 0.52 0.43 0.40 0.40 0.38 0.35 0.33 0.31 0.30 0.28 0.28 0.33 0.34"}, "peaks_in_eV_(and_Mb)": {"r²SCAN, whole hole": "533.0 (0.81), 534.4 (0.76), 536.7 (0.88), 541.3 (0.64)", "r²SCAN, half a hole": "536.6 (1.03), 541.2 (0.85)", "LAK, whole hole": "532.9 (0.79), 536.6 (0.88), 541.3 (0.62)"}, "edge_eV": {"r²SCAN, whole hole": 531.45, "r²SCAN, half a hole": 531.27, "LAK, whole hole": 531.34}, "mean_energy_eV": {"r²SCAN, whole hole": 538.41, "r²SCAN, half a hole": 538.64, "LAK, whole hole": 538.34}}, "absorption_with_the_defect": {"cross-section_in_Mb_at_every_0.5_eV_from_528_eV": {"r²SCAN, whole hole": "0.00 0.00 0.00 0.00 0.01 0.06 0.15 0.29 0.49 0.68 0.80 0.83 0.84 0.90 0.97 1.02 0.93 0.78 0.66 0.58 0.49 0.44 0.42 0.39 0.39 0.42 0.45 0.52 0.58 0.60 0.55 0.49 0.41 0.35 0.33 0.34 0.32 0.30 0.31 0.33 0.33", "r²SCAN, half a hole": "0.00 0.00 0.00 0.02 0.08 0.15 0.23 0.37 0.53 0.67 0.76 0.81 0.87 0.92 1.09 1.26 1.16 0.96 0.83 0.74 0.65 0.60 0.52 0.48 0.49 0.50 0.56 0.65 0.72 0.71 0.65 0.56 0.47 0.43 0.42 0.38 0.35 0.36 0.37 0.36 0.36", "LAK, whole hole": "0.00 0.00 0.00 0.00 0.03 0.10 0.19 0.34 0.54 0.69 0.77 0.79 0.83 0.89 0.94 0.97 0.86 0.74 0.64 0.56 0.47 0.42 0.40 0.37 0.38 0.40 0.43 0.50 0.56 0.56 0.53 0.47 0.40 0.35 0.34 0.34 0.31 0.30 0.32 0.33 0.33"}, "peaks_in_eV_(and_Mb)": {"r²SCAN, whole hole": "535.5 (1.02), 542.3 (0.60)", "r²SCAN, half a hole": "535.5 (1.26), 542.1 (0.73)", "LAK, whole hole": "535.3 (0.97), 542.3 (0.57)"}, "edge_eV": {"r²SCAN, whole hole": 531.39, "r²SCAN, half a hole": 531.1, "LAK, whole hole": 531.23}, "mean_energy_eV": {"r²SCAN, whole hole": 538.28, "r²SCAN, half a hole": 538.36, "LAK, whole hole": 538.21}}, "change_from_the_perfect_film_eV": {"edge": {"r²SCAN, whole hole": -0.06, "r²SCAN, half a hole": -0.17, "LAK, whole hole": -0.12}, "mean energy": {"r²SCAN, whole hole": -0.13, "r²SCAN, half a hole": -0.28, "LAK, whole hole": -0.13}}, "run_times": ["r²SCAN ground state, with core levels and field gradients, in VASP, 2 runs (155 to 156 atoms): 328 to 470 s each on 16 vCPUs (AMD EPYC).", "r²SCAN single point with a core hole, and its absorption at that density, in VASP, 2 runs (155 to 156 atoms): 1,115 to 1,851 s each on 16 vCPUs (AMD EPYC).", "r²SCAN single point with half a core hole, and its absorption at that density, in VASP, 2 runs (155 to 156 atoms): 1,581 to 2,049 s each on 16 vCPUs (AMD EPYC, Intel Xeon).", "LAK single point with a core hole, and its absorption at that density, in VASP, 2 runs (155 to 156 atoms): 1,407 to 1,428 s each on 16 vCPUs (Intel Xeon).", "LAK ground state, with core levels and field gradients, in VASP, 2 runs (155 to 156 atoms): 528 to 529 s each on 16 vCPUs (AMD EPYC)."]}